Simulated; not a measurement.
{"material": "amorphous In₅₄Sn₂₄Zn₁₄Si₈ oxide", "nominal_atomic_percent": {"In": 20.85, "O": 61.39, "Si": 3.09, "Sn": 9.27, "Zn": 5.41}, "how_its_cells_were_made": "The learned potential PET-MAD-S 1.6 cooled 6 melts of about 98 atoms (starting temperature 3600 to 3900 K) at 80 to 86 K/ps, with its pressure corrected to DFT's, to 45% of their starting temperature, and then to 300 K in a few ps. VASP, in r²SCAN+rVV10 without spin, then relaxed each glass's atoms and volume at 0 K. Springs kept the hot anions from pairing. So fast a quench leaves more disorder than a real glass has, and the composition may really crystallise or unmix.", "cell": "Number 2 of 6. One cell's values scatter about the glass's.", "atoms_in_the_cell": {"In": 20, "O": 59, "Si": 3, "Sn": 9, "Zn": 5}, "structure": {"method": "A learned potential's quench, last relaxed in r²SCAN+rVV10 by our DFT code.", "cubic_cell_side_angstrom": 10.778, "positions_angstrom": {"In": [[4.55, 3.36, 4.32], [6.95, 5.04, 2.97], [5.96, 8.06, 2.57], [10.64, 1.79, 0.3], [5.98, 0.25, 6.35], [10.05, 3.83, 8.47], [0.45, 9.09, 5.79], [5.19, 3.42, 0.05], [8.35, 9.5, 0.55], [0.93, 7.15, 8.44], [3.47, 6.5, 5.59], [0.95, 7.05, 0.8], [10.52, 2.38, 5.33], [2.04, 10.02, 10.73], [4.37, 6.45, 10.05], [0.18, 10.73, 3.03], [5.13, 0.26, 2.34], [5.2, 0.27, 9.77], [8.08, 5.86, 0.08], [8.35, 8.5, 8.0]], "O": [[2.15, 8.61, 1.64], [6.19, 3.97, 7.16], [6.13, 5.28, 9.97], [8.63, 5.62, 4.03], [4.91, 7.53, 6.65], [9.9, 10.57, 4.77], [1.37, 1.66, 4.22], [3.99, 10.76, 0.59], [4.85, 6.97, 1.23], [0.73, 8.41, 10.13], [7.94, 6.68, 6.8], [8.9, 0.76, 1.11], [8.15, 7.95, 9.97], [0.65, 5.59, 9.96], [7.44, 9.48, 6.42], [6.71, 3.48, 4.55], [10.43, 2.09, 7.33], [2.86, 10.56, 8.77], [1.39, 0.01, 6.48], [7.68, 6.93, 1.81], [6.49, 1.93, 0.77], [9.78, 9.05, 2.11], [3.51, 4.6, 9.12], [2.91, 4.21, 3.37], [2.14, 7.86, 6.66], [7.49, 8.25, 4.06], [4.68, 1.99, 5.99], [2.47, 2.27, 7.11], [6.57, 0.38, 4.01], [5.05, 2.25, 9.04], [9.46, 2.4, 3.48], [5.3, 4.19, 2.06], [0.07, 4.41, 4.65], [3.79, 4.55, 6.0], [2.69, 5.77, 0.79], [5.46, 9.87, 8.15], [0.17, 5.48, 7.29], [8.85, 2.55, 10.04], [3.86, 1.49, 3.48], [4.05, 10.16, 5.88], [1.75, 9.57, 4.04], [2.77, 7.09, 3.66], [7.41, 0.2, 9.84], [10.27, 7.47, 4.86], [3.23, 2.92, 0.64], [10.33, 8.5, 7.56], [0.94, 2.84, 9.46], [1.26, 0.72, 1.5], [5.34, 6.24, 3.87], [4.28, 9.22, 3.21], [3.23, 7.8, 9.13], [8.41, 4.31, 1.6], [6.52, 9.71, 1.48], [0.62, 3.49, 1.42], [10.49, 6.22, 2.17], [8.73, 5.25, 9.07], [8.69, 3.97, 6.38], [7.5, 1.68, 6.32], [0.33, 0.26, 9.73]], "Si": [[7.87, 1.47, 10.77], [2.76, 8.67, 3.14], [7.25, 3.25, 6.15]], "Sn": [[9.65, 5.74, 5.81], [10.08, 4.28, 2.77], [9.18, 7.45, 3.16], [4.16, 3.32, 7.57], [1.97, 4.17, 10.52], [2.87, 0.93, 5.37], [3.71, 9.02, 7.57], [3.85, 5.68, 2.44], [1.24, 1.08, 8.18]], "Zn": [[7.73, 1.79, 3.68], [8.11, 10.02, 4.64], [7.1, 5.38, 8.09], [6.58, 7.69, 5.74], [2.32, 2.4, 2.39]]}}, "density": {"method": "The volume that VASP's r²SCAN+rVV10 gave after the learned potential's quench.", "known_error": "It was 4% from the measured density (root mean square) in 45 oxide glasses and dense films.", "g_per_cm3": 6.26}, "thermal_conductivity": {"method": "Calculated by the harmonic theory of Allen and Feldman, in r²SCAN+rVV10 without spin, by our plane-wave PAW DFT code. That relaxed the cell's atoms again at its volume, to 0.003 eV/Å, and found its force constants by perturbation theory, at 500 eV and Γ. They were interpolated to 4×4×4 wavevectors, with the long-ranged forces of the Born charges. A mode's diffusivity sums its couplings to the others by the heat flux, and we gave that sum's delta function a Gaussian's standard deviation of 1.1 meV, which is four spacings of the lower half of the modes. The modes have Bose–Einstein statistics, and the structure is frozen at every temperature. Anharmonicity, the long free paths of sound waves, any electrons' heat and a film's interfaces are left out.", "known_error": "It usually reads low, and it failed its check on films. For about 55 bulk oxide glasses at room temperature, it gave a median 0.8 of the measured value, and 0.65 to 1.1 for eight in ten. About a quarter of those were measured as diffusivities, which we multiplied by our own heat capacities. For 19 oxide and nitride films the median was 0.8 too, but that range was 0.5 to 1.6, and it predicted the changes between one laboratory's films no better than assuming none. In–Zn and In–Ga–Zn oxides read 0.45 to 0.75, and no oxide of Hf or Zr could be checked. Other temperatures are nearly unchecked, and the cold values can be much lower still, as Si₃N₄'s was at 100 K.", "at_300_k_w_per_m_k": 0.7, "along_x_y_and_z_at_300_k_w_per_m_k": [0.617, 0.703, 0.78], "by_temperature_w_per_m_k": {"100 K": 0.402, "150 K": 0.522, "200 K": 0.604, "250 K": 0.661, "300 K": 0.7, "400 K": 0.747, "500 K": 0.773, "600 K": 0.788}}, "dielectric_response": {"method": "Perturbation theory in r²SCAN+rVV10 by our DFT code, on a shifted 2×2×2 mesh, with the ions' part from the harmonic modes at Γ. One soft mode can dominate that part in a cell.", "known_error": "These weren't themselves checked against measurements. In 356 oxide cells both constants were a median 2% above those of a method in VASP, whose static constant erred by about 25% against measured oxides. That one was 1.6 to 1.8 times too high for five of nine films with much La or Zr, and only 0.4 to 0.6 of the four highest measured constants, those of Nb₂O₅, SrTa₂O₆, LaLuO₃ and a bismuth borate.", "electronic_dielectric_constant": 4.09, "static_dielectric_constant": 16.4, "mean_born_charges_e": {"In": 3.25, "O": -2.05, "Si": 3.24, "Sn": 3.98, "Zn": 2.15}}, "run_times": ["r²SCAN+rVV10 relaxation, perturbation theory with a field and Allen–Feldman sums in our DFT code (96 atoms): 613 s on 16 vCPUs (AMD EPYC)."]}